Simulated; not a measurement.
{"formula": "Al2TiO5", "space_group": "Cmcm", "property": "point defect", "of": {"defect": "Co on Ti's site"}, "method": {"name": "r²SCAN supercell at one k-point, searched from several starting structures in PBEsol, corrected for its size, and set against HSE06's band edges", "program": "VASP 6.6.1, with our DFT code for the band edges and the permittivity, our DFT code for the search for higher spins, and pydefect 0.10.1 for the correction", "known_error": "Twenty-nine levels of Ti to Cu, nearly all in tetrahedral semiconductors, were 0.2 eV from measured ones on average, but both in gaps of over 3.5 eV were 0.8 too high; formation energies were 0.5 eV off for Schottky and Frenkel pairs, nearly all in halides, and a like calculation of neutral oxygen vacancies was 0.8 eV off."}, "notes": ["Charges from +3 to −3 were calculated, in a supercell of 96 atoms whose images lie 10.0 Å apart. There, at one mean-value k-point, away from Γ, VASP relaxed 33 defect structures with PBEsol, and then, with r²SCAN, the best at each charge that the defect held. A relaxation stops, often at its first step in the second functional, once it is predicted to gain under 4 meV more in the first or 8 meV in the second, and that gain is counted. One that runs out of steps may have up to 50 meV left. The size correction (after Kumagai and Oba) uses a static permittivity of 9 to 24 by axis.", "Where Co has a partly filled d or f shell, its levels are less sure, since r²SCAN misplaces such a shell.", "The remaining notes are on the crystal's structure and ground state.", "In a wide-gap oxide of Ti, V, Nb, Ta, Mo or W, the gap in r²SCAN is typically 0 to 15% below the measured edge of absorption, by our tests."], "caution": "Some of these results are doubtful; see the notes after them.", "values": {"host_band_gap_eV": 4.75, "stable_charges": null, "transition_levels": [{"charges": "+3/+1", "above_valence_band_eV": null, "below_conduction_band_eV": null}, {"charges": "+1/0", "above_valence_band_eV": null, "below_conduction_band_eV": null}, {"charges": "0/-1", "above_valence_band_eV": 2.05, "below_conduction_band_eV": 2.7}, {"charges": "-1/-2", "above_valence_band_eV": 3.49, "below_conduction_band_eV": 1.26}], "formation_energy_with_fermi_level_at_valence_band_top_eV": {"+3": -0.39, "+1": null, "0": 1.48, "-1": 3.53, "-2": 7.02}, "formation_energy_with_fermi_level_in_mid_gap_eV": 1.16, "growth_for_these_energies": {"favours_the_defect": "most", "chemical_potentials_from_elements_at_0_K_eV": {"Co": -1.72, "Ti": -7.78}, "in_equilibrium_with": ["the phases into which the crystal would decompose, in its place", "O₂ gas at 1000 K and 1 bar", "solid Al₂O₃ from the Materials Project", "solid Co₃O₄ from the Materials Project"]}, "unpaired_electrons": {"+3": 2, "+1": 2, "0": 1, "-1": 2, "-2": 3}, "capture_of_a_carrier": {"charge_before": 0, "captures": "electron", "zero_phonon_line_eV": 2.7, "relaxation_energy_eV": 1.1, "mean_phonon_energy_meV": 78, "huang_rhys_factor": null, "classical_barrier_to_nonradiative_capture_eV": null, "emission_peak_if_radiative_eV": 1.6, "emission_width_at_300_K_eV": 0.72}}, "structure": {"cell": {"a": 3.592, "b": 9.347, "c": 9.671}, "sites": [["Al", "8f", 0, 0.1405, 0.0557], ["Ti", "4c", 0, 0.8159, 0.25], ["O", "4c", 0, 0.2359, 0.25], ["O", "8f", 0, 0.0445, 0.617], ["O", "8f", 0, 0.3125, 0.5665]], "relaxed_in": "r²SCAN", "starting_structure": "a calculated one from the Materials Project"}, "ground_state": {"method": "r²SCAN", "program": "our DFT code", "energy_above_hull_meV_per_atom": 23, "magnetic_order": "none"}, "notes_on_the_results": {"notes": ["Aligned by the mean electrostatic potential, HSE06's valence-band top lies 0.76 eV below r²SCAN's, and its conduction-band bottom 0.54 eV above r²SCAN's, whose gap is 3.45 eV with the supercell's settings. Unless it is said below, a deep level stays put while those edges move, so its depth changes by that edge's shift.", "At a charge of −1, with two unpaired electrons and 89% of the atoms' spin on one Co, it has 6 O at 1.81 to 2.09 Å, where Ti had 6 O at 1.83 to 2.14 Å. At a charge of −2, with three unpaired electrons and 89% of the atoms' spin on one Co, it has 6 O at 1.91 to 2.25 Å, where Ti had 6 O at 1.83 to 2.14 Å. At a charge of 0, with one unpaired electron and 80% of the atoms' spin on one Co, it has 6 O at 1.81 to 2.01 Å, where Ti had 6 O at 1.83 to 2.14 Å. At a charge of +1, with two unpaired electrons and 57% of the atoms' spin on one Co, it has 6 O at 1.78 to 2.01 Å, where Ti had 6 O at 1.83 to 2.14 Å. At a charge of +3, with two unpaired electrons and 82% of the atoms' spin on one Co and two O, it has 6 O at 1.75 to 1.96 Å, where Ti had 6 O at 1.83 to 2.14 Å, and lies 0.5 Å off the site.", "These energies put the crystal 23 meV per atom above its competing phases of other formulas, which is within the functional's error, so it is taken as level with them, which narrows the chemical potentials' range or fixes them.", "Where a closed shell's last filled and first empty orbitals lay close in energy and were at least partly localised, our DFT code relaxed it in r²SCAN both without spin and as a triplet. For the charge of +3, where they lay 0.03 eV apart, the triplet was then relaxed in VASP too, and there it lies 0.59 eV lower than the closed shell, and so takes its place. No state with opposed spins and no net moment was sought.", "At a charge of 0 the defect can capture an electron from the conduction-band bottom, which frees 2.70 eV. The atoms then move, by 1.5 amu^½ Å in mass-weighted distance, and give 1.10 eV to phonons, so the emission peaks at 1.60 eV. Of that relaxation, 0.35 eV is the correction for the cell's size, mostly for the ions' polarisation beyond it. The motion and its forces are only those within the cell. By the forces that set off that motion, the phonons' mean energy is 78 meV. That makes the band 0.69 eV wide at half its height in the cold, and 0.72 eV at 300 K. The classical barrier to capture and the Huang–Rhys factor are too sensitive to the small forces that were left on the initial structure to be given. Any error in HSE06's gap passes into these energies. Stiff modes rule the phonons' mean energy, so a Huang–Rhys factor made from it would be a lower bound. This isn't the light of a transition within Co's own d or f shells, which wasn't calculated. The electron is taken from its band's edge, though by this method it first traps itself in this crystal, by 0.53 eV, which would lower the zero-phonon line by as much. In our tests in GaN, this method's emission peaks were 0.15 to 0.9 eV too low.", "This method gives each carrier all of its band edge's move from r²SCAN to HSE06, or none of it, though a carrier may really take a part. Carriers that several atoms near the defect share are given none, which may leave the calculated state too low at a charge of +3, +2 and +1. So the energy at a charge of +2 or +1 turns on that, and isn't settled. That leaves the list of stable charges and the levels (+3/+1) and (+1/0) unsettled.", "These numbers aren't settled, and are only for information. The charges that came out stable are +3, +1, 0, −1 and −2. With the Fermi level at the valence-band top, the formation energy came out at 0.10 eV at a charge of +2 and 0.45 eV at +1. Counted from the valence-band top, the runs put the level (+3/+1) at 0.42 eV and the level (+1/0) at 1.03 eV.", "O₂ is taken as no richer than at 1000 K and 1 bar, and all else is at 0 K. With the Fermi level less than 0.13 eV above the valence-band top, or less than 1.24 eV below the conduction-band bottom, its energy is below zero, so it would form until it had pushed the Fermi level back.", "By this method, the last hole at a charge of +3 is bound hardly more deeply, if at all, than one that traps itself in the perfect crystal, which gains 0.39 eV with its self-interaction avoided. So it may belong or pass to the host, and that charge may not be stable. Only the nearest neighbours are listed, so longer bonds may be left out. In such a compound of Ti, HSE06's gap may be too wide as well as too narrow, and the levels' depths err with it. The edges' error also passes into the formation energies of charged states, and of those with a shallow or localised carrier."]}, "run_times": {"this_property": ["Our DFT code, r²SCAN single point (16 atoms, 80 k-points): 15 s on 4 vCPUs (Intel Xeon Platinum 8259CL).", "Our DFT code, HSE06 single point with band energies (16 atoms, 48 k-points, bands at 3 k-points): 32 s on 16 vCPUs (AMD EPYC).", "Our DFT code, r²SCAN single point with band energies (16 atoms, 108 k-points, bands at 4 k-points): 4 s on 4 vCPUs (AMD EPYC).", "Our DFT code, r²SCAN DFPT Γ-point phonons, permittivity and Born charges with their ground state (16 atoms, 80 k-points, further k-points of its own for the field's response): 14 s on 16 vCPUs (AMD EPYC).", "pydefect, finite-size charge corrections, 41 runs: 2 to 4 s each on 4 vCPUs, summing to 1.9 min.", "Our DFT code, r²SCAN relaxation of a supercell's atoms, to compare its spins, 2 runs (96 atoms, 1 k-point): 55 s (3 steps) and 2.5 min (spin-polarised, 5 steps) on 4 vCPUs (AMD EPYC).", "Its runs, timed or not, include those on the perfect crystal, and any on an element, but not those behind its hull of competing phases."]}}